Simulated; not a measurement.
{"formula": "ZrTi2Ga2", "space_group": "P4/mbm", "property": "Bader charges", "method": {"name": "r²SCAN, with Bader's analysis of the density", "program": "our DFT code", "known_error": "In our tests on over 100 crystals, our DFT code's and VASP's mean charges of an element differed by 0.01 e in the median, and by about 0.3 e at most, in perchlorates, where our DFT code's match a calculation with all the electrons."}, "notes": ["A Bader charge is not an oxidation state: in a salt it's usually smaller, and in an alloy it also counts how the atoms share the space.", "Our own script averages the atoms' charges, and gives any maximum of the density on a bond between two like atoms of a non-metal or metalloid to those atoms.", "Electrons between the atoms, as in an electride, count as an atom's unless the density has a maximum there.", "The remaining notes are on the crystal's structure and ground state.", "r²SCAN can give a metal moments that are too large, or that the real one lacks, and can choose the wrong order."], "structure": {"cell": {"a": 7.316, "c": 3.263}, "sites": [["Zr", "2a", 0, 0, 0], ["Ti", "4h", 0.1765, 0.6765, 0.5], ["Ga", "4g", 0.3778, 0.8778, 0]], "relaxed_in": "r²SCAN", "starting_structure": "a calculated one from the Alexandria database"}, "values": {"mean_charges_e": {"Zr": 0.74, "Ti": 1.01, "Ga": -1.38}, "mean_basin_volumes_Å3": {"Zr": 19.2, "Ti": 12.8, "Ga": 21.3}}, "ground_state": {"method": "r²SCAN", "program": "our DFT code", "energy_above_hull_meV_per_atom": 81, "magnetic_order": "antiferromagnetic"}, "run_times": {"this_property": ["Our DFT code, r²SCAN single point with Bader charges (20 atoms, 250 k-points, spin-polarised): 45 s on 16 vCPUs (Intel Xeon)."]}}